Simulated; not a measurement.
{"formula": "In2Sn2S5", "space_group": "C2/m", "property": "band gap", "method": {"name": "HSE06, without phonons or spin–orbit coupling, but for the values that name the coupling", "program": "dft", "known_error": "In our tests on 27 semiconductors to which it gave under 1 eV, HSE06 missed the measured gap by 0.2 eV on average."}, "notes": ["HSE06's band edges were sought on its k-mesh, at points where the ground state's bands lie at or near their edges, and where its own levels pointed to a narrower gap. So a place that symmetry doesn't fix is usually taken from those bands, and is only rough.", "The change that spin–orbit coupling makes to the gap is from HSE06 made self-consistent with it.", "Coordinates of k are in the reciprocal axes of the conventional cell."], "values": {"band_gap_eV": 0.85, "gap_type": "indirect", "valence_top_at": "zone-boundary point k = (0, 0, 0.5)", "conduction_bottom_at": "near k = (0.34, 0, 0.11)", "least_direct_gap_eV": 0.95, "least_direct_gap_at": "near k = (0.21, 0, 0.16)", "band_gap_with_spin_orbit_eV": 0.85, "least_direct_gap_with_spin_orbit_eV": 0.95}, "structure": {"cell": {"a": 13.94, "b": 3.985, "c": 10.263, "beta": 118.98}, "sites": [["In", "4i", 0.2236, 0, 0.6184], ["Sn", "4i", 0.4136, 0, 0.0979], ["S", "2a", 0, 0, 0], ["S", "4i", 0.2239, 0, 0.8496], ["S", "4i", 0.3749, 0, 0.5474]], "relaxed_in": "r²SCAN+rVV10", "starting_structure": "a calculated one from the Alexandria database"}, "ground_state": {"method": "r²SCAN+rVV10", "program": "dft", "energy_above_hull_meV_per_atom": 149, "band_gap_eV": 0.47, "band_gap_with_spin_orbit_eV": 0.46, "magnetic_order": "none"}, "notes_on_the_results": {"notes": ["At their nearest, the two edges' k-points lie 0.24 Å⁻¹ apart."]}, "run_times": {"this_property": ["HSE06 single point with band energies, 2 runs (9 atoms): 13 s (24 k-points, bands at 3 k-points) and 25 s (81 k-points, bands at 5 k-points) on 16 vCPUs (AMD EPYC).", "HSE06+SOC single point with band energies (9 atoms, 24 k-points, bands at 3 k-points): 65 s on 16 vCPUs (AMD EPYC).", "Together these used 27 vCPU-minutes."]}}